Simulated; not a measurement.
{"formula": "KNa11", "space_group": "P6/mmm", "property": "plasma frequency and Fermi velocity", "method": {"name": "r²SCAN", "program": "The DFT code and BoltzTraP2 26.3.1", "known_error": "In our tests on 28 metals, its plasma frequencies missed the measured ones by 13% in the median and were mostly too high, most of all in the magnets Fe and FeSn, at 1.7 and 2.6 times the measured."}, "notes": ["BoltzTraP2 interpolated the bands from 4896 irreducible k-points. The sums over the Fermi surface are at 300 K, without spin–orbit coupling. The plasma frequency is Drude's, unscreened. All electrons are taken to have one mean free path λ, which isn't calculated. Correlations that make electrons heavier are left out."], "structure": {"cell": {"a": 12.255, "c": 3.747}, "sites": [["K", "1a", 0, 0, 0], ["Na", "2c", "1/3", "2/3", 0], ["Na", "3f", 0.5, 0, 0], ["Na", "6m", 0.1799, 0.3598, 0.5]], "relaxed_in": "r²SCAN", "starting_structure": "a calculated one from the Alexandria database"}, "values": {"plasma_frequency_eV": 5.05, "rms_fermi_velocity_1e5_m_per_s": 9.09, "resistivity_times_mean_free_path_1e-16_ohm_m2": 18.0, "lowest_plasma_frequency_eV": 4.84, "highest_plasma_frequency_eV": 5.43, "resistivity_times_mean_free_path_along_best_axis_1e-16_ohm_m2": 15.3, "resistivity_times_mean_free_path_along_worst_axis_1e-16_ohm_m2": 19.7}, "ground_state": {"method": "r²SCAN", "program": "dft", "energy_above_hull_meV_per_atom": 16, "magnetic_order": "none"}, "notes_on_the_results": {"notes": ["The plasma frequency is 4.84 eV in the ab plane and 5.43 along c, with a root mean square of 5.05. On their own k-mesh, these sums have 0.48 states per eV and atom at the Fermi level.", "The resistivity times λ is 19.7 × 10⁻¹⁶ Ω m² in the ab plane and 15.3 along c, with a harmonic mean of 18.0."]}, "run_times": {"this_property": ["r²SCAN single point with band energies, 14 runs (12 atoms, 176 k-points): from 9 s (bands at 70 k-points) to 92 s (bands at 2,448 k-points) on 16 vCPUs (Intel Xeon), summing to 7.9 min.", "BoltzTraP2, band interpolation and Boltzmann transport, 6 runs (12 atoms): from 7 s (10 bands, 28 irreducible k-points) to 37 s (12 bands, 1,872 irreducible k-points) on 4 vCPUs (AMD EPYC), summing to 91 s.", "BoltzTraP2, band interpolation and Boltzmann transport (12 atoms, 12 bands, 4,896 irreducible k-points): 2.6 min on 32 vCPUs (AMD EPYC).", "Together these used 3.6 vCPU-hours."]}}